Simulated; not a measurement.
{"formula": "Na5AuCl4", "space_group": "I4/mmm", "property": "refractive index and optical absorption", "method": {"name": "r²SCAN+rVV10 by independent particles, moved to HSE06's gap, without excitons, local fields, phonons or spin–orbit coupling", "program": "dft", "known_error": "In our tests on 54 crystals with direct gaps over 1.2 eV, it missed the refractive index measured below the gap by 3% on average, while Abbe numbers were about a quarter too high, and absorption near the edge was often only half the measured."}, "notes": ["If p, d or f levels of Au form a band edge, spin–orbit coupling mixes them, which can shrink the spread between polarisations.", "The onsets share the error of HSE06's gap. In our tests on 150 semiconductors to which it gave 1 to 4 eV, HSE06 missed the measured gap by 0.3 eV on average, and was up to about 1 eV too narrow in ionic ones.", "Coordinates of k are in the reciprocal axes of the conventional cell.", "The remaining notes are on the crystal's structure and ground state.", "In our tests on compounds of Rh, Ir, Pd, Pt or Au with oxygen or a halogen, the gap in r²SCAN+rVV10 was typically 30 to 50% narrower than HSE06's, which may itself be too wide."], "caution": "Some of these results are doubtful; see the notes after them.", "values": {"refractive_index_at_long_wavelengths": 1.86, "electronic_permittivity": 3.45, "refractive_index_at_589_nm": 1.96, "refractive_index_at_589_nm_by_polarisation": {"across c": 2.01, "along c": 1.85}, "birefringence_at_long_wavelengths": 0.09, "birefringence_at_589_nm": 0.161, "abbe_number": null, "onset_of_direct_absorption_at_1_per_μm_eV": 3.32, "onset_above_band_gap_eV": 1.01, "onset_of_direct_absorption_at_10_per_μm_eV": 3.33, "direct_absorption_at_589_nm_per_μm": 0, "efficiency_of_an_ideal_solar_cell_0.5_μm_thick_by_direct_absorption_percent": 1.4}, "structure": {"cell": {"a": 3.988, "c": 28.305}, "sites": [["Na", "2a", 0, 0, 0], ["Na", "4e", 0, 0, 0.2005], ["Na", "4e", 0, 0, 0.3956], ["Au", "2b", 0, 0, 0.5], ["Cl", "4e", 0, 0, 0.102], ["Cl", "4e", 0, 0, 0.2986]], "relaxed_in": "r²SCAN+rVV10", "starting_structure": "a guess, made by putting other elements into a known structure and scaling its cell"}, "ground_state": {"method": "r²SCAN+rVV10", "program": "dft", "energy_above_hull_meV_per_atom": 74, "magnetic_order": "none"}, "notes_on_the_results": {"notes": ["Every transition is moved up by 0.22 eV, which makes the least direct gap 3.32 eV, as in HSE06. The band gap in HSE06 is 2.31 eV, and without phonons nothing is absorbed between the two.", "The transition across r²SCAN+rVV10's least direct gap, at the zone-boundary point k = (0.5, 0, 0.5), is allowed: its Kane energy 2|p|²/m is 4.80 eV, as a mean over polarisations (7.2 across c and 0.00 along c).", "Some polarisation reaches 1 per μm at 3.32 eV, and at 4.51 eV all of them do, a spread of 1.19 eV. By axis, it is first reached at 3.32 eV across c and 4.51 eV along c.", "Up to 10 eV, the mean ε₂, smoothed by 0.1 eV, has peaks of 4.8 at 3.6 eV, 4.8 at 5.5 eV and 1.8 at 6.5 eV.", "The mean index rises by 0.1044 from 656 to 486 nm, for an Abbe number of 9.2, which doesn't count, since with phonons the crystal would absorb some of that light across its indirect gap.", "Sunlight (AM1.5G) offers 8.8 mA/cm² above the band gap of 2.31 eV, of which a film 500 nm thick on a mirror, with no reflection at its front, absorbs 0.8 by direct transitions. With only the radiative loss of a perfect absorber with that gap, a film's efficiency would be 1.4%. With so indirect a gap a real film also absorbs with a phonon's help, as silicon does, and could be far more efficient.", "Spin–orbit coupling, which is left out, narrows the least direct gap by 0.37 eV, and may move the onsets by as much. A solar cell's efficiency could be far from this one."]}, "run_times": {"this_property": ["HSE06 single point with band energies (10 atoms, 49 k-points, bands at 4 k-points): 15 s on 16 vCPUs (Intel Xeon).", "r²SCAN+rVV10 single point with independent-particle optics (10 atoms, 81 k-points, 89 bands, k·p interpolation between the k-points): 31 s on 4 vCPUs (Intel Xeon).", "r²SCAN+rVV10 single point with independent-particle optics (10 atoms, 81 k-points, 1 k-point for the optics, 20 empty bands): 17 s on 4 vCPUs (Intel Xeon).", "Together these used 7.2 vCPU-minutes."]}}